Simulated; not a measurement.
{"step": "CH3CH2CH2CH* → CH3CH2CH2C* + H*", "face": "Ir(211)", "about": "Part of a network of reactions for the thermal atomic layer deposition of Ir on itself. The slab was cut from the crystal at rev-vdW-DF2's lattice (a = 3.859 Å), and is 8.5 Å thick, with its lowest 50% of atoms held. It has (111) terraces three atoms wide, between (100) steps. In rev-vdW-DF2's tests of this slab with Cl, CO and an adatom, a finer k-mesh than the energies' moved an energy of adsorption by up to 0.008 eV (0.4%), a wider cell (where the site was the same) by 0.009 eV (0.5%), and more held layers by 0.02 eV (1.2%), where the percentages are of those energies' mean size.", "method": "Plane-wave PAW DFT in our DFT code. rev-vdW-DF2 made the structures and vibrations, from starts that learned potentials proposed, and r²SCAN+rVV10, optB88-vdW and RPBE are single points on those structures. optB88-vdW is close kin to rev-vdW-DF2, so their agreement shows little, and RPBE has no dispersion, so it binds large fragments too weakly. A star marks what is adsorbed. Each fragment is alone in its cell on a clean face, where a film that grows is crowded and rough. Energies are electronic, with no zero-point energy unless they say so. The slab is Ir72, with its lowest 36 atoms held, in a cell of 1.09 nm² by 27.5 Å, with a dipole correction. Its k-mesh is 2×2 shifted for structures and 3×3 shifted for energies, which are extrapolated from a Gaussian smearing of 0.2 eV. Each energy had a search for lower electronic states. rev-vdW-DF2's also tested for a magnet, and the other methods have spin only where it found one. Wavenumbers are with the slab held still, so by the reduced mass the stretch of a bond to one of its atoms is too low, by up to about half where that atom is much the lighter. Reactants and products are each at their lowest found, and apart, from runs that aren't among those timed here. Atoms count as bonded within 1.22 times the sum of their covalent radii plus 0.1 Å, and hollows of different stacking aren't told apart.", "search": "The learned potential PET-MAD began 18 scans and 40 guesses with the bonds half made, and refined the lowest, which it also tried at 24 other places. Another learned potential climbed from 32 copies of the lowest tops. DFT tried 4 of the lowest paths, and a lower one may exist. Moves between sites and conformers are taken to be faster than the step. One calculator jumped between all these structures, which is the likely cause of any warning on its trajectory's energy.", "known_errors": ["Against 15 barriers of small molecules on Ru, Rh, Ir and NiAl, derived from measurements (three are those of functionals that match molecular beams, one of them RPBE), the mean absolute error was 0.41 eV (46% of the mean size) in rev-vdW-DF2, 0.50 (55%) in r²SCAN+rVV10, 0.35 (39%) in optB88-vdW and 0.16 (18%) in RPBE. On average rev-vdW-DF2 put the 7 from the gas 0.56 eV (77%) too low, the 5 splittings on the surface 0.29 eV (31%) too low and the 3 recombinations 0.28 eV (22%) too high. In rev-vdW-DF2, 29 differences between them of over 0.2 eV (0.87 on average) were 58% off, and 86% had the right sign. So rev-vdW-DF2 missed our pass mark (0.2 eV and 25%, with differences under 50% off and 85% right in sign). RPBE met it. Trends between faces are barely tested. No measured case had a halogen, a precursor or a large ligand, or was on Mo or a silicide.", "A random 162 steps were searched again on PET-MAD alone, about three times as hard and from another seed. In rev-vdW-DF2 its top was over 0.1 eV lower (about 14% of a typical barrier) in 24, and that much higher in 11. Only 10 of the lower ones were converged saddles that lead to the products, and those were at most 0.5 eV lower.", "As a test of the program alone, VASP made r²SCAN+rVV10 single points on the same structures for 1099 steps of smaller fragments without spin. Its barriers differed from our DFT code's by a mean 0.004 eV (0.6% of their mean size), and by at most 0.03."], "outcome": "The top is a saddle that was converged on DFT's forces, with a negative curvature along its mode. DFT relaxations from its two sides gave the structures before and after it. Those could stop at 0.05 eV/Å, so either may be a shelf and no true minimum.", "top_above_the_reactants_eV": {"rev-vdW-DF2": 0.32, "r²SCAN+rVV10": 0.25, "optB88-vdW": 0.39, "RPBE": 0.35, "range": "0.14 eV, 43% of their mean size (0.14 eV without RPBE)"}, "reaction_energy_eV": {"rev-vdW-DF2": -0.58, "r²SCAN+rVV10": -0.71, "optB88-vdW": -0.45, "RPBE": -0.46, "range": "0.26 eV, 47% of their mean size (0.26 eV without RPBE)", "signs": "agree"}, "rates": {"about": "By transition-state theory, at kT/h over the highest in free energy of the top and the two sides, with no tunnelling, diffusion or count of equivalent paths. Where two fragments meet, a constant is per site, and is to be multiplied by both coverages. The adsorbate's atoms vibrate harmonically on a rigid slab, with imaginary modes and those under 50 cm⁻¹ raised to that, which understates the entropy of what is loosely bound.", "°C": [200, 300, 400], "forward": {"rev-vdW-DF2_zero_point_change_to_the_top_eV": -0.12, "rev-vdW-DF2_prefactor_over_the_top_at_300_°C_per_s": "8.6e+12", "log10_rate_constant_per_s": {"rev-vdW-DF2": [10.7, 11.2, 11.5], "r²SCAN+rVV10": [11.5, 11.8, 12.0], "optB88-vdW": [10.0, 10.6, 11.0], "RPBE": [10.4, 10.9, 11.3], "range": [1.5, 1.2, 1.0], "range_without_RPBE": [1.5, 1.2, 1.0]}}, "backward": {"rev-vdW-DF2_zero_point_change_to_the_top_eV": -0.01, "rev-vdW-DF2_prefactor_over_the_top_at_300_°C_per_s": "3.6e+13", "log10_rate_constant_per_s": {"rev-vdW-DF2": [4.0, 5.7, 6.9], "r²SCAN+rVV10": [3.3, 5.1, 6.4], "optB88-vdW": [4.5, 6.1, 7.3], "RPBE": [4.8, 6.4, 7.5], "range": [1.5, 1.3, 1.1], "range_without_RPBE": [1.2, 1.0, 0.9]}}}, "in_rev-vdW-DF2": {"apart": {"CH3CH2CH2CH*": "C to 2 Ir", "CH3CH2CH2C*": "C to 3 Ir", "H*": "H to 2 Ir"}, "along_the_path": {"before": {"eV_against_the_top_on_the_structures_mesh": -0.34, "parting_C1–H2_Å": 1.11, "bonded": "C to 2 Ir"}, "top": {"eV_against_the_top_on_the_structures_mesh": 0.0, "parting_C1–H2_Å": 1.41, "bonded": "C to 2 Ir; H to 1 Ir"}, "after": {"eV_against_the_top_on_the_structures_mesh": -0.83, "parting_C1–H2_Å": 2.81, "bonded": "C to 2 Ir; H to 2 Ir"}}, "at_the_top": {"bonds_to_the_slab_Å": {"C1–Ir(s)": [1.95, 2.0], "H2–Ir(s)": [1.72]}, "own_bonds_Å": {"C1–C3": 1.49, "C3–C6": 1.53, "C6–C9": 1.52}, "bader_charge_e": -0.13, "bader_charges_e": {"C1": -0.3, "C3": 0.04, "C6": 0.05, "C9": 0.03}, "work_function_eV": {"clean": 5.53, "with_it": 4.97}, "d_band_centre_of_the_bonded_atoms_when_clean_eV": -1.9, "largest_move_of_a_slab_atom_Å": 0.12, "wavenumbers_cm-1": "592i 33 57 79 97 212 239 252 385 446 554 673 750 839 872 1022 1046 1064 1099 1197 1246 1271 1316 1364 1367 1427 1444 1449 1803 2893 2918 2920 2934 2955 2995 3011", "structure_Å": "C1 0.00 0.00 1.32; H2 -1.33 0.02 1.76; C3 0.75 0.78 2.34; H4 0.90 0.14 3.23; H5 1.76 0.95 1.92; C6 0.11 2.12 2.74; H7 -0.85 1.93 3.25; H8 -0.13 2.68 1.82; C9 1.04 2.95 3.62; H10 1.31 2.41 4.54; H11 0.56 3.89 3.92; H12 1.97 3.20 3.09; Ir(s) -1.55 0.36 0.10; Ir(s) 0.59 -1.39 0.09"}}, "run_times": ["a search for a fragment's poses with the learned potential PET-MAD (84 atoms): 520 s on 16 vCPUs (AMD EPYC).", "a search for a step's saddles with the learned potential PET-MAD (84 atoms): 2,003 s on 16 vCPUs (AMD EPYC).", "rev-vdW-DF2 search for a saddle and its ends in our DFT code, with the learned potential PET-MAD choosing the steps, 2 runs (84 atoms): 1,335 to 1,371 s each on 16 vCPUs (AMD EPYC).", "rev-vdW-DF2 relaxation of a slab in our DFT code (72 atoms): 37 s on 16 vCPUs (AMD EPYC).", "rev-vdW-DF2 single point on a slab in our DFT code, with a search for lower electronic states, 3 runs (72 to 84 atoms): 43 to 546 s each on 16 vCPUs (AMD EPYC).", "r²SCAN+rVV10 single point on a slab in our DFT code, with a search for lower electronic states, 2 runs (72 to 84 atoms): 302 to 850 s each on 16 vCPUs (AMD EPYC, Intel Xeon).", "optB88-vdW single point on a slab in our DFT code, with a search for lower electronic states, 2 runs (72 to 84 atoms): 76 to 162 s each on 16 vCPUs (AMD EPYC, Intel Xeon).", "RPBE single point on a slab in our DFT code, with a search for lower electronic states, 2 runs (72 to 84 atoms): 53 to 261 s each on 16 vCPUs (AMD EPYC, Intel Xeon).", "searches for saddles and their ends with a learned potential, and not DFT (84 atoms): 38 s on one shared H100.", "rev-vdW-DF2 force constants of an adsorbate by finite differences in our DFT code, 2 runs (84 atoms): 577 to 1,415 s each on 16 vCPUs (AMD EPYC, Intel Xeon)."]}